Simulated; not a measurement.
{"material": "Er₃Si₅ on diamond(111)", "family": "contacts to diamond", "design": {"semiconductor": "diamond", "face": "(111)", "contact": "Er3Si5", "termination": null}, "name": "Er₃Si₅ on diamond(111)", "semiconductor": "diamond", "semiconductor_face": "(111)", "contact": "Er3Si5", "contact_structure": "AlB₂ type with ordered vacancies", "contact_space_group": "P-62m", "spin": "none, so any magnetic order is left out", "terminating_element": null, "segregated_element": null, "method": "Periodic cells of alternating semiconductor and contact, each with two interfaces and its own orientation of the contact, which takes the strain. The learned potential PET-MAD chose each cell's endings and arrangement. Our DFT code then relaxed all but the semiconductor's middle in r²SCAN (PAW, 480 eV). A barrier joins r²SCAN's Fermi level to the bulk's HSE06 band edges through the electrostatic potential in that middle, with spin–orbit coupling in the valence edge. It and the interface energy are means of the cell's two interfaces. The interface energy is against the bulk semiconductor and the strained contact, whose strain energy is the learned potential's, at the chemical potentials given, which are in the middle of any range that is left free, and against the pure element for any added atoms. That with no reservoir has each cell at the potentials that favour it least, of those that the two crystals allow. A relaxation has settled once its forces are under 0.12 eV/Å and the next step promises under 0.03 eV, or once they are under 0.35 eV/Å and two steps have gained under 0.03 eV.", "check_against_measurements": {"summary": "This method failed its comparison with measurements on such contacts. Against published hole barriers of 38 contacts on bare or terminated diamond, it was 0.62 eV off (root mean square), and 0.31 eV too high on average. The difference between two contacts or terminations was 0.66 eV off, which ties with the 0.67 eV of predicting none. Compounds and interface energies are unchecked. That comparison came before terminated faces were made to keep their order, and a rerun of most of those cases was no better. The calculated gap is 5.30 eV, against a measured 5.47 (as quoted by Baumann and Nemanich, Journal of Applied Physics 83, 2072, 1998). So these values are this method's, and aren't known to be a real contact's.", "properties": {}}, "known_limit": "Where our DFT code holds a lanthanide's 4f shell in the core, it uses pslibrary's PAW files with an added f projector. That projector was set by agreement with VASP, so a repeat in VASP isn't wholly independent.", "notes": ["with one cell, the barrier is that of the arrangement found, and another search could give a different one", "the 4f electrons of Er are held in the core, as for a trivalent atom", "every interface is clean and at 0 K; the search lets the outer 3 to 4 Å of each crystal mix, which for a reactive metal can take up most or all of the contact, as that may be only 11 Å thick", "the search is short and can miss the lowest arrangement, and the barriers have no image lowering or band bending", "the k-mesh is shifted to leave out the zone's centre, so states at a band's very edge aren't sampled; a negative barrier means that the Fermi level lies in the band, and its size is rough", "VASP supplied the band edges' small steps from the k-mesh to the true extrema, and the spin–orbit shift", "the learned potential was given Y in place of Er"], "electron_barrier_eV": 4.16, "hole_barrier_eV": 1.13, "hse06_band_gap_eV": 5.3, "interface_energy_J_per_m2": 2.79, "interface_energy_with_no_reservoir_J_per_m2": 3.38, "values_are": "means over the cells", "cells_without_a_result": 0, "barrier_standard_error_eV": 0.14, "barrier_standard_error_is": "from the 0.14 eV by which such a contact's cells usually scatter", "chemical_potentials_against_the_elements_eV": {"C": 0.0, "Er": -0.93, "Si": -0.56}, "cells": [{"contact_face": "(0001)", "contact_strains_percent": [2.1, 2.1], "area_angstrom2": 38.4, "formula": "C126Er12Si15", "electron_barrier_eV": 4.16, "hole_barrier_eV": 1.13, "interface_energy_J_per_m2": 2.79, "k_mesh": [6, 6, 1], "largest_force_eV_per_angstrom": 0.321, "relaxation_settled": true, "thickest_mixed_layer_angstrom": 0.0, "contact_atoms": 27, "contact_atoms_over_3.6_angstrom_from_the_semiconductors": 21, "structure_from_the_learned_potential": {"lattice_angstrom": [[-1.259, 6.541, 0.0], [-5.035, -4.361, 0.0], [1.235, -2.148, 33.597]], "species": ["Si", "Si", "Si", "Si", "Si", "Er", "Er", "Er", "C", "C", "C", "C", "C", "C", "C", "C", "C", "C", "C", "C", "C", "C", "C", "C", "C", "C", "C", "C", "C", "C", "C", "C", "C", "C", "C", "C", "C", "C", "C", "C", "C", "C", "C", "C", "C", "C", "C", "C", "C", "C", "C", "C", "C", "C", "C", "C", "C", "C", "C", "C", "C", "C", "C", "C", "C", "C", "C", "C", "C", "C", "C", "C", "C", "C", "C", "C", "C", "C", "C", "C", "C", "C", "C", "C", "C", "C", "C", "C", "C", "C", "C", "C", "C", "C", "C", "C", "C", "C", "C", "C", "C", "C", "C", "C", "C", "C", "C", "C", "C", "C", "C", "C", "C", "C", "C", "C", "C", "C", "C", "C", "C", "C", "C", "C", "C", "C", "C", "C", "C", "C", "C", "C", "C", "C", "Er", "Er", "Er", "Si", "Si", "Si", "Si", "Si", "Er", "Er", "Er", "Si", "Si", "Si", "Si", "Si", "Er", "Er", "Er"], "cartesian_positions_angstrom": [[-4.968, -1.557, -12.7], [-2.095, 3.883, -12.637], [-3.723, 2.068, -12.633], [-4.847, -3.975, -12.621], [-2.938, -0.231, -12.593], [-2.955, -2.403, -10.481], [-1.703, 1.554, -10.475], [-5.239, 0.598, -10.452], [-5.036, -1.451, -8.542], [-2.525, 2.92, -8.507], [-3.758, 0.732, -8.5], [-5.04, 2.896, -8.502], [-1.279, 5.096, -8.437], [-2.51, -1.429, -8.446], [-1.251, 0.713, -8.42], [-1.262, 3.639, -8.025], [-5.033, 1.459, -8.008], [-3.772, -0.725, -8.023], [-5.034, -2.909, -8.02], [-2.517, 1.456, -8.006], [-3.773, 3.638, -8.01], [-1.26, -0.724, -7.984], [-1.254, 3.628, -6.425], [-5.026, 1.449, -6.417], [-3.782, -0.727, -6.423], [-2.518, 1.456, -6.417], [-5.024, -2.901, -6.422], [-3.769, 3.625, -6.42], [-1.253, -0.728, -6.408], [-5.034, -0.004, -5.912], [-3.767, -2.183, -5.915], [-1.253, 2.179, -5.918], [0.008, 0.0, -5.91], [-2.517, -0.005, -5.918], [-2.511, 4.36, -5.91], [-3.772, 2.177, -5.91], [-2.512, 4.351, -4.363], [-3.772, -2.179, -4.366], [-1.255, 2.172, -4.367], [-5.031, 0.0, -4.363], [-6.29, 2.181, -4.362], [-2.519, -0.003, -4.37], [-3.774, 2.179, -4.364], [-5.033, -1.455, -3.852], [-1.256, 5.087, -3.853], [-3.773, 0.725, -3.849], [-5.033, 2.908, -3.852], [-1.258, 0.721, -3.854], [-2.513, 2.901, -3.848], [-2.511, -1.458, -3.852], [-5.036, -1.454, -2.313], [-1.259, 5.088, -2.313], [-3.777, 0.727, -2.313], [-5.036, 2.907, -2.313], [-1.259, 0.727, -2.313], [-2.518, 2.907, -2.313], [-2.518, -1.454, -2.313], [-3.777, -0.727, -1.799], [-5.036, 1.454, -1.799], [-2.518, 1.454, -1.799], [-3.777, 3.634, -1.799], [-5.036, -2.907, -1.799], [-1.259, 3.634, -1.799], [-1.259, -0.727, -1.799], [-3.777, -0.727, -0.257], [-5.036, 1.454, -0.257], [-2.518, 1.454, -0.257], [-3.777, 3.634, -0.257], [-5.036, -2.907, -0.257], [-1.259, 3.634, -0.257], [-1.259, -0.727, -0.257], [-2.518, 0.0, 0.257], [-3.777, 2.18, 0.257], [-1.259, 2.18, 0.257], [-2.518, 4.361, 0.257], [-3.777, -2.18, 0.257], [-5.036, 0.0, 0.257], [-1.259, 6.541, 0.257], [-2.518, 0.0, 1.799], [-3.777, 2.18, 1.799], [-1.259, 2.18, 1.799], [-2.518, 4.361, 1.799], [-3.777, -2.18, 1.799], [-5.036, 0.0, 1.799], [-1.259, 6.541, 1.799], [-1.259, 0.727, 2.313], [-2.518, 2.907, 2.313], [-5.036, -1.454, 2.313], [-1.259, 5.088, 2.313], [-2.518, -1.454, 2.313], [-3.777, 0.727, 2.313], [-5.036, 2.907, 2.313], [-1.261, 0.719, 3.85], [-2.516, 2.912, 3.853], [-5.038, -1.454, 3.849], [-1.25, 5.088, 3.855], [-2.514, -1.458, 3.852], [-3.775, 0.726, 3.852], [-5.036, 2.903, 3.852], [-3.778, 3.629, 4.362], [-1.257, 3.636, 4.368], [-2.518, 1.456, 4.357], [-3.776, -0.732, 4.36], [-5.036, -2.908, 4.35], [-5.03, 1.454, 4.369], [-1.254, -0.731, 4.362], [-3.779, 3.644, 5.908], [-2.527, 1.452, 5.904], [-3.776, -0.724, 5.908], [-1.262, 3.628, 5.915], [-5.037, -2.913, 5.9], [-5.027, 1.456, 5.915], [-1.271, -0.726, 5.907], [-2.523, 4.366, 6.407], [-5.031, 0.001, 6.407], [-3.777, 2.191, 6.419], [-2.523, 0.004, 6.421], [-1.263, 2.164, 6.406], [-3.78, -2.182, 6.41], [-0.005, 0.0, 6.408], [-2.518, 4.365, 7.987], [-5.038, -0.002, 7.986], [-1.262, 2.184, 7.989], [-2.526, 0.006, 8.0], [-3.782, 2.184, 8.016], [-3.774, -2.179, 8.004], [-6.3, 2.184, 8.006], [-1.251, 5.072, 8.417], [-5.053, -1.452, 8.427], [-2.511, 2.926, 8.434], [-3.784, 0.71, 8.495], [-1.28, 0.736, 8.501], [-2.501, -1.439, 8.494], [-5.043, 2.909, 8.519], [-2.989, 1.988, 10.469], [-4.001, -1.536, 10.472], [-1.722, 5.933, 10.475], [-2.966, 4.154, 12.587], [-4.865, 0.427, 12.619], [-0.86, 1.742, 12.628], [-2.482, -0.075, 12.615], [-4.995, 2.839, 12.678], [-2.978, 2.045, 14.712], [-1.669, 5.844, 14.711], [-4.057, -1.551, 14.715], [-5.004, 2.835, 16.791], [-2.482, -0.065, 16.792], [-4.854, 0.426, 16.796], [-0.865, 1.738, 16.796], [-2.99, 4.174, 16.797], [-2.976, 2.045, 18.875], [-1.67, 5.844, 18.874], [-4.058, -1.551, 18.872]]}, "structure_relaxed_in_r2scan": {"lattice_angstrom": [[-1.259, 6.541, 0.0], [-5.035, -4.361, 0.0], [1.239, -2.177, 33.258]], "species": ["Si", "Si", "Si", "Si", "Si", "Er", "Er", "Er", "C", "C", "C", "C", "C", "C", "C", "C", "C", "C", "C", "C", "C", "C", "C", "C", "C", "C", "C", "C", "C", "C", "C", "C", "C", "C", "C", "C", "C", "C", "C", "C", "C", "C", "C", "C", "C", "C", "C", "C", "C", "C", "C", "C", "C", "C", "C", "C", "C", "C", "C", "C", "C", "C", "C", "C", "C", "C", "C", "C", "C", "C", "C", "C", "C", "C", "C", "C", "C", "C", "C", "C", "C", "C", "C", "C", "C", "C", "C", "C", "C", "C", "C", "C", "C", "C", "C", "C", "C", "C", "C", "C", "C", "C", "C", "C", "C", "C", "C", "C", "C", "C", "C", "C", "C", "C", "C", "C", "C", "C", "C", "C", "C", "C", "C", "C", "C", "C", "C", "C", "C", "C", "C", "C", "C", "C", "Er", "Er", "Er", "Si", "Si", "Si", "Si", "Si", "Er", "Er", "Er", "Si", "Si", "Si", "Si", "Si", "Er", "Er", "Er"], "cartesian_positions_angstrom": [[-4.998, -1.493, -12.612], [-2.097, 3.922, -12.518], [-3.735, 2.121, -12.551], [-4.821, -3.886, -12.576], [-3.011, -0.183, -12.534], [-3.012, -2.415, -10.426], [-1.751, 1.62, -10.419], [-5.207, 0.691, -10.426], [-5.038, -1.458, -8.528], [-2.529, 2.907, -8.476], [-3.761, 0.727, -8.475], [-5.042, 2.887, -8.483], [-1.284, 5.089, -8.422], [-2.507, -1.438, -8.422], [-1.238, 0.701, -8.392], [-1.27, 3.636, -8.025], [-5.034, 1.452, -8.008], [-3.773, -0.726, -8.018], [-5.028, -2.914, -8.012], [-2.513, 1.445, -8.015], [-3.777, 3.624, -8.015], [-1.262, -0.734, -7.973], [-1.265, 3.631, -6.427], [-5.045, 1.449, -6.415], [-3.79, -0.729, -6.426], [-2.524, 1.452, -6.409], [-5.032, -2.898, -6.424], [-3.783, 3.626, -6.422], [-1.264, -0.728, -6.402], [-5.043, -0.004, -5.922], [-3.776, -2.182, -5.92], [-1.263, 2.181, -5.927], [-0.002, 0.008, -5.914], [-2.53, -0.005, -5.914], [-2.525, 4.357, -5.92], [-3.786, 2.176, -5.929], [-2.52, 4.359, -4.368], [-3.776, -2.18, -4.367], [-1.262, 2.179, -4.369], [-5.046, -0.001, -4.367], [-6.298, 2.184, -4.364], [-2.524, 0.003, -4.364], [-3.782, 2.183, -4.369], [-5.037, -1.456, -3.856], [-1.263, 5.092, -3.855], [-3.785, 0.728, -3.859], [-5.04, 2.908, -3.855], [-1.265, 0.728, -3.852], [-2.519, 2.906, -3.858], [-2.519, -1.453, -3.853], [-5.036, -1.454, -2.313], [-1.259, 5.088, -2.313], [-3.777, 0.727, -2.313], [-5.036, 2.907, -2.313], [-1.259, 0.727, -2.313], [-2.518, 2.907, -2.313], [-2.518, -1.454, -2.313], [-3.777, -0.727, -1.799], [-5.036, 1.454, -1.799], [-2.518, 1.454, -1.799], [-3.777, 3.634, -1.799], [-5.036, -2.907, -1.799], [-1.259, 3.634, -1.799], [-1.259, -0.727, -1.799], [-3.777, -0.727, -0.257], [-5.036, 1.454, -0.257], [-2.518, 1.454, -0.257], [-3.777, 3.634, -0.257], [-5.036, -2.907, -0.257], [-1.259, 3.634, -0.257], [-1.259, -0.727, -0.257], [-2.518, 0.0, 0.257], [-3.777, 2.18, 0.257], [-1.259, 2.18, 0.257], [-2.518, 4.361, 0.257], [-3.777, -2.18, 0.257], [-5.036, 0.0, 0.257], [-1.259, 6.541, 0.257], [-2.518, 0.0, 1.799], [-3.777, 2.18, 1.799], [-1.259, 2.18, 1.799], [-2.518, 4.361, 1.799], [-3.777, -2.18, 1.799], [-5.036, 0.0, 1.799], [-1.259, 6.541, 1.799], [-1.259, 0.727, 2.313], [-2.518, 2.907, 2.313], [-5.036, -1.454, 2.313], [-1.259, 5.088, 2.313], [-2.518, -1.454, 2.313], [-3.777, 0.727, 2.313], [-5.036, 2.907, 2.313], [-1.263, 0.728, 3.859], [-2.521, 2.912, 3.857], [-5.034, -1.456, 3.857], [-1.263, 5.088, 3.855], [-2.519, -1.457, 3.856], [-3.775, 0.725, 3.855], [-5.04, 2.903, 3.854], [-3.785, 3.632, 4.368], [-1.257, 3.634, 4.364], [-2.522, 1.458, 4.37], [-3.773, -0.731, 4.371], [-5.036, -2.909, 4.371], [-5.037, 1.452, 4.365], [-1.261, -0.727, 4.366], [-3.774, 3.635, 5.922], [-2.521, 1.457, 5.922], [-3.772, -0.729, 5.92], [-1.265, 3.634, 5.916], [-5.041, -2.907, 5.928], [-5.03, 1.447, 5.918], [-1.26, -0.72, 5.917], [-2.525, 4.37, 6.407], [-5.031, -0.004, 6.409], [-3.782, 2.18, 6.43], [-2.515, 0.002, 6.413], [-1.26, 2.178, 6.418], [-3.773, -2.185, 6.422], [0.002, 0.0, 6.419], [-2.511, 4.369, 8.004], [-5.03, -0.001, 7.993], [-1.259, 2.187, 8.014], [-2.517, -0.001, 7.999], [-3.775, 2.186, 8.027], [-3.776, -2.19, 8.023], [-6.285, 2.189, 8.018], [-1.237, 5.072, 8.398], [-5.055, -1.446, 8.424], [-2.503, 2.937, 8.426], [-3.778, 0.702, 8.488], [-1.276, 0.739, 8.475], [-2.498, -1.447, 8.476], [-5.03, 2.905, 8.539], [-3.039, 1.962, 10.422], [-3.963, -1.511, 10.434], [-1.793, 5.985, 10.411], [-3.044, 4.182, 12.552], [-4.843, 0.485, 12.588], [-0.859, 1.756, 12.541], [-2.503, -0.046, 12.551], [-5.023, 2.876, 12.617], [-3.001, 2.055, 14.62], [-1.699, 5.878, 14.625], [-4.04, -1.54, 14.62], [-5.033, 2.853, 16.64], [-2.501, -0.029, 16.643], [-4.836, 0.459, 16.642], [-0.87, 1.75, 16.644], [-3.08, 4.219, 16.641], [-2.995, 2.059, 18.661], [-1.696, 5.871, 18.656], [-4.044, -1.542, 18.662]]}}], "notes_on_the_results": {"notes": ["the search could add or remove atoms at the chemical potentials given, as if from a reservoir, and the interface energy includes what that gained; had the two crystals been their only source, with pure elements left over, the same cells would give 3.38 J/m², or less if those elements reacted in turn"]}, "run_times": ["structure search with the learned potential PET-MAD (153 atoms): 1,176 s on 16 vCPUs (AMD EPYC).", "r²SCAN relaxation in our DFT code (153 atoms): 152 s on 16 vCPUs (AMD EPYC).", "r²SCAN single point in our DFT code (153 atoms): 275 s on 16 vCPUs (AMD EPYC)."]}